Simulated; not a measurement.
{"formula": "Ba8Bi5Br", "space_group": "I-4", "property": "Bader charges", "method": {"name": "r²SCAN+rVV10, with Bader's analysis of the density", "program": "our DFT code", "known_error": "In our tests on over 100 crystals, our DFT code's and VASP's mean charges of an element differed by 0.01 e in the median, and by about 0.3 e at most, in perchlorates, where our DFT code's match a calculation with all the electrons."}, "notes": ["A Bader charge is not an oxidation state: in a salt it's usually smaller, and in an alloy it also counts how the atoms share the space.", "Our own script averages the atoms' charges, and gives any maximum of the density on a bond between two like atoms of a non-metal or metalloid to those atoms.", "The values leave out spin–orbit coupling.", "The remaining notes are on the crystal's structure and ground state.", "The ground state's two gaps alone don't show whether spin–orbit coupling has inverted the bands.", "Without spin–orbit coupling, the gap in r²SCAN+rVV10 of a compound of Pb, Bi or Po can be far wider than the real one, as it is in PbTe and Bi₂Te₃.", "With spin–orbit coupling a gap in r²SCAN+rVV10 is usually too narrow, unless the bands are inverted, so it needn't be nearer the real one than the gap without."], "structure": {"cell": {"a": 10.544, "c": 10.59}, "sites": [["Ba", "8g", 0.073, 0.1749, 0.3015], ["Ba", "8g", 0.0738, 0.3171, 0.9357], ["Bi", "2a", 0, 0, 0], ["Bi", "8g", 0.1285, 0.2484, 0.6202], ["Br", "2c", 0, 0.5, 0.25]], "relaxed_in": "r²SCAN+rVV10", "starting_structure": "a calculated one from the Alexandria database"}, "values": {"mean_charges_e": {"Ba": 1.25, "Bi": -1.82, "Br": -0.9}, "mean_basin_volumes_Å3": {"Ba": 31.7, "Bi": 58.2, "Br": 44.3}}, "ground_state": {"method": "r²SCAN+rVV10", "program": "our DFT code", "energy_above_hull_meV_per_atom": 5, "magnetic_order": "none"}, "run_times": {"this_property": ["Our DFT code, r²SCAN+rVV10 single point with Bader charges (14 atoms, 4×4×4 k-mesh): 58 s on 4 vCPUs (Intel Xeon)."]}}